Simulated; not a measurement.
{"formula": "Mg5In2", "space_group": "Ibam", "property": "phonon-limited electrical resistivity", "method": {"name": "Harmonic phonons and their coupling to the electrons by linear response in r²SCAN, without spin–orbit coupling, and then the Boltzmann equation, whose result our own script scales to the converged plasma energy", "program": "dft", "known_error": "In our tests it gave 0.35 to 1.6 times the measured resistivities of 37 compounds, and typically 0.85 times."}, "notes": ["The mesh of phonons stands for a supercell 14 Å wide. The electrons' smearing of 0.4 eV, with which the phonons were calculated, can hide a weak charge-density wave. For the sums over the Fermi surface, the phonons and their coupling were interpolated onto a much denser mesh.", "The resistivity that is given without an axis is the inverse of the conductivity's mean over directions, the mean free path is a mean too, and the plasma energy a root mean square.", "In our tests on 20 superconductors, λ in r²SCAN was typically 1.5 times the value inferred from experiment."], "caution": "Some of these results are doubtful; see the notes after them.", "values": {"resistivity_300K_microohm_cm": 15, "resistivity_by_axis_300K_microohm_cm": {"a": 17, "b": 14, "c": 16}, "resistivity_rise_300K_percent_per_K": 0.36, "resistivity_77K_microohm_cm": 2.8, "resistivity_of_8nm_wire_along_best_of_three_axes_300K_microohm_cm": 31, "current_weighted_mean_free_path_300K_nm": 11, "drude_lifetime_300K_fs": 11, "electronic_thermal_conductivity_by_wiedemann_franz_300K_W_per_m_K": 47, "plasma_energy_eV": 5.3, "plasma_energy_by_axis_eV": {"a": 5.2, "b": 5.6, "c": 5.1}, "root_mean_square_fermi_speed_1e6_m_per_s": 0.85, "states_of_both_spins_at_fermi_level_per_eV_per_atom": 0.34, "electron_phonon_coupling_lambda": 0.38, "transport_electron_phonon_coupling": 0.37, "phonon_energy_below_which_half_of_the_transport_coupling_lies_meV": 11, "phonon_energy_below_which_half_of_the_resistivity_at_77K_lies_meV": 9.0}, "structure": {"cell": {"a": 7.311, "b": 14.091, "c": 6.216}, "sites": [["Mg", "4a", 0, 0, 0.25], ["Mg", "8g", 0, 0.2327, 0.25], ["Mg", "8j", 0.1642, 0.4115, 0], ["In", "8j", 0.2326, 0.622, 0]], "relaxed_in": "r²SCAN", "starting_structure": "a calculated one from the Materials Project"}, "ground_state": {"method": "r²SCAN", "program": "dft", "energy_above_hull_meV_per_atom": 0, "magnetic_order": "none"}, "notes_on_the_results": {"notes": ["In μΩ cm, the resistivity is 1207 times the transport coupling, λ_tr, over the square of the plasma energy in eV, times 0.97 for how fully 300 K excites the phonons, and times 1.00 for the rest: the current favours the states that scatter least, and the bands change within kT of the Fermi level. The rise with temperature and the value at 77 K are by Ziman's formula, which at 77 K lay 10 to 80% above the full Boltzmann equation in our tests.", "The wire is a square one along b, the best of three directions at right angles, whose walls scatter every electron diffusely. Wires in other directions may differ: in our two tests on cubic metals, they gave up to 7% more in NiAl, and about twice as much in ReO₃.", "The mean free path isn't scaled to the converged plasma energy, and its convergence with the mesh for the Fermi surface wasn't checked. With an eighth of the points on the mesh for the Fermi surface, the resistivity comes out within 1%, and the wire's differs by 1%. The full mesh's density of states is within 3% of the converged one. The phonons' own mesh wasn't refined. The phonons were calculated directly at none of the wavevectors that would double the primitive cell, so an instability there could be missed."]}, "run_times": {"this_property": ["r²SCAN single point (14 atoms, 32 k-points): 8 s on 4 vCPUs (AMD EPYC).", "r²SCAN single point (14 atoms, 300 k-points): 14 s on 16 vCPUs (AMD EPYC).", "r²SCAN relaxation (14 atoms, 135 k-points, 4 steps): 12 s on 16 vCPUs (AMD EPYC).", "r²SCAN DFPT electron–phonon coupling with its ground state, Boltzmann resistivity and Eliashberg equations (14 atoms, 72 k-points, 9-point q-mesh, 1,944-point fine k- and q-mesh): 61 min on 60 vCPUs (Intel Xeon).", "Together these used 61 vCPU-hours."]}}